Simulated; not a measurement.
{"formula": "Fe3O2F4", "space_group": "Cmmm", "property": "magnetic ordering temperature, exchange couplings and magnons", "method": {"name": "r²SCAN+U (U = 2.5 eV on Fe) fit to collinear orders' energies, with a classical Monte Carlo", "program": "The DFT code and UppASD 6.0.2", "known_error": "On oxides and fluorides with a U it was mostly too low, and came within a quarter of the measured ordering temperature for 7 of 9 in our first test but only 1 of 11 in a second, where it gave 0.1 to 2 times the measured one, and it was far too high for a ferromagnetic iodide."}, "notes": ["These values belong to the calculated collinear order, which may well not be the real one, and another order would have others.", "The couplings are from the energies of collinear orders, with the relaxed crystal held. 22 runs were made, in cells of up to 36 atoms. The k-meshes have 48 to 84 points.", "The Curie–Weiss temperature is much rougher than an ordering temperature, and can have the wrong sign where couplings compete.", "A coupling's neighbours are the number of such pairs that an atom of its first site has, on average.", "With a U the couplings and magnons may still be too strong. Classical spins order too low, which can hide that in the temperature.", "An element's sites are numbered as they come in the structure.", "The remaining notes are on the crystal's structure and ground state.", "In our tests on five chlorides and bromides, the gap in r²SCAN with a U was up to 1.5 eV too narrow. We have tested no fluoride, whose gap may be several eV too narrow.", "r²SCAN+U can choose the wrong magnetic order, or give one to a crystal that really has none."], "caution": "Some of these results are doubtful; see the notes after them.", "structure": {"cell": {"a": 6.524, "b": 20.107, "c": 3.083}, "sites": [["Fe", "2a", 0, 0, 0], ["Fe", "2c", 0.5, 0, 0.5], ["Fe", "4i", 0, 0.325, 0], ["Fe", "4j", 0, 0.1725, 0.5], ["O", "4g", 0.2965, 0, 0], ["O", "4j", 0, 0.2684, 0.5], ["F", "4j", 0, 0.0672, 0.5], ["F", "4j", 0, 0.3964, 0.5], ["F", "8p", 0.2065, 0.1594, 0]], "relaxed_in": "r²SCAN+U (U = 2.5 eV on Fe)", "starting_structure": "a calculated one from the Materials Project"}, "values": {"curie_temperature_K": null, "mean_field_temperature_K": null, "curie_weiss_temperature_K": -626, "model_keeps_the_order": null, "magnon_bandwidth_meV": null, "mean_spins_with_what_they_induce_μB": {"Fe1": 5.0, "Fe2": 5.0, "Fe3": 5.0, "Fe4": 4.0}, "chief_couplings": [{"pair": "Fe1–Fe1", "distance_Å": 3.08, "neighbours": 2, "spins": "parallel", "J_meV": -3.3}, {"pair": "Fe2–Fe2", "distance_Å": 3.08, "neighbours": 2, "spins": "parallel", "J_meV": 2.7}, {"pair": "Fe3–Fe3", "distance_Å": 3.08, "neighbours": 2, "spins": "parallel", "J_meV": -34.2}, {"pair": "Fe3–Fe4", "distance_Å": 3.43, "neighbours": 2, "spins": "opposed", "J_meV": -41.7}, {"pair": "Fe3–Fe4", "distance_Å": 3.61, "neighbours": 4, "spins": "opposed", "J_meV": -6.6}, {"pair": "Fe1–Fe2", "distance_Å": 3.61, "neighbours": 4, "spins": "opposed", "J_meV": -33.3}, {"pair": "Fe1–Fe4", "distance_Å": 3.8, "neighbours": 4, "spins": "opposed", "J_meV": -6.4}, {"pair": "Fe2–Fe3", "distance_Å": 3.84, "neighbours": 4, "spins": "opposed", "J_meV": -6.3}, {"pair": "Fe1–Fe3", "distance_Å": 4.8, "neighbours": 4, "spins": "parallel", "J_meV": -0.48}, {"pair": "Fe2–Fe4", "distance_Å": 5.67, "neighbours": 8, "spins": "parallel", "J_meV": -0.32}]}, "ground_state": {"method": "r²SCAN+U", "program": "dft", "energy_above_hull_meV_per_atom": 58, "magnetic_order": "ferrimagnetic"}, "notes_on_the_results": {"notes": ["They are fitted to E = −Σ J e·e over pairs of unit vectors, so a positive J favours parallel spins. There are 16 couplings, out to 5.7 Å, which take in those of longer bonds. Of the couplings, 6 are too small to tell from none, and taken as none. The fit has no separate term for 3 bonds within that reach, the shortest at 5.55 Å, so their couplings are either missing or taken in by others. The model lacks a coupling between spins two steps apart along a row of neighbours, at 6.2 Å, which no order in a merely doubled cell can show. The fit misses the energies by 0.57 meV per spin, where those energies span 130 meV per spin.", "All of one atom's couplings add up to: Fe1 +150, Fe2 +161, Fe3 +52.9, Fe4 +121 meV. In such a sum each counts as positive where it favours this order. In the model, parallel spins lie 134 meV per spin above this order, with the structure held.", "Cooled in UppASD, the model ends in a spiral or canted state, 0.29 meV per spin below this order. That gain is 0.5% of the cooled state's energy. In that state the Fe3–Fe3 pairs at 3.08 Å that are parallel in this order have a mean cosine of +0.57, and the Fe3–Fe4 pairs at 3.43 Å that are opposed in this order have a mean cosine of −0.89. The gain is under twice what the fit misses its own energies by, so it doesn't show which state is really lower.", "In a classical Monte Carlo (UppASD) the cooled state orders at 303 K, against 532 K in mean field. Since that state isn't the collinear order that was calculated, neither of its temperatures is given as a value. In a ferrimagnet the Curie–Weiss temperature describes only the susceptibility far above the transition, and says little about the transition itself.", "With the same couplings, quantum spins that all had one S would have mean-field and Curie–Weiss temperatures (S + 1)/S times as large as these classical ones. But the model's moments differ in size, and if the real spins do too, no such factor holds.", "The remaining notes are on the crystal's structure and ground state.", "Another structure of this formula, one from the Materials Project in space group C2, lies 22 meV per atom below the crystal."]}, "run_times": {"this_property": ["r²SCAN+U single point, 9 runs (18 atoms, 84 k-points, spin-polarised): 31 to 74 s each on 4 vCPUs (Intel Xeon), summing to 7.2 min.", "r²SCAN+U single point, 13 runs (36 atoms, spin-polarised): from 23 s to 62 s (both of those: 48 k-points) on 16 vCPUs (Intel Xeon), summing to 9.0 min.", "UppASD, classical Heisenberg Monte Carlo temperature scan with the model's ground state (6 spins and 40 couplings per cell, supercells of some thousands of spins): 29 s on 16 vCPUs (AMD EPYC).", "Together these used 3.0 vCPU-hours."]}}